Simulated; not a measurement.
{"formula": "Hg2Ni2OF6", "space_group": "Fd-3m", "property": "Raman spectrum", "method": {"name": "harmonic modes at Γ, from force constants by displacements in r²SCAN+U", "program": "The DFT code, with our own scripts for the modes and their symmetries", "known_error": "In our tests on 11 magnets with a gap, ten of them with a U, half of 62 measured Raman lines were met within 1.2%, and nine in ten within 3.8%."}, "notes": ["Only a few kinds of bond are examined in naming a mode's motion, so it may also stretch others.", "The magnetic order has less symmetry than the atoms, and the modes are averaged over its domains, so any splitting that it causes is left out.", "Scattering by magnons is left out.", "The values leave out spin–orbit coupling.", "The remaining notes are on the crystal's structure and ground state.", "In our tests on five chlorides and bromides, the gap in r²SCAN with a U was up to 1.5 eV too narrow. We have tested no fluoride, whose gap may be several eV too narrow.", "With spin–orbit coupling a gap in r²SCAN+U is usually too narrow, so it needn't be nearer the real one than the gap without.", "r²SCAN+U can choose the wrong magnetic order, or give one to a crystal that really has none."], "structure": {"origin_choice": 2, "cell": {"a": 10.363}, "sites": [["Hg", "16c", 0, 0, 0], ["Ni", "16d", 0.5, 0.5, 0.5], ["O", "8a", 0.125, 0.125, 0.125], ["F", "48f", 0.426, 0.125, 0.125]], "relaxed_in": "r²SCAN+U (U = 2.4 eV on Ni)", "starting_structure": "a measured one from the Crystallography Open Database"}, "values": {"lines_allowed_by_symmetry": 6, "strongest_line_cm-1": null, "strongest_line_percent_of_area": null, "strongest_line_efficiency_1e-9_per_cm_per_sr": null, "total_efficiency_1e-9_per_cm_per_sr": null, "lines": [{"frequency_cm-1": 189, "symmetry": "T2g", "kinetic_energy_and_motion": "F 91%"}, {"frequency_cm-1": 216, "symmetry": "Eg", "kinetic_energy_and_motion": "F 100%"}, {"frequency_cm-1": 226, "symmetry": "T2g", "kinetic_energy_and_motion": "F 77%, O 23%"}, {"frequency_cm-1": 342, "symmetry": "A1g", "kinetic_energy_and_motion": "F 100%"}, {"frequency_cm-1": 374, "symmetry": "T2g", "kinetic_energy_and_motion": "O 68%, F 32%"}, {"frequency_cm-1": 511, "symmetry": "T2g", "kinetic_energy_and_motion": "F 100%; stretches Ni–F"}], "optical_modes_by_where_symmetry_allows_them": {"Raman": "A1g + Eg + 4T2g", "infrared": "7T1u", "neither Raman nor infrared": "3A2u + 3Eu + 2T1g + 4T2u"}}, "ground_state": {"method": "r²SCAN+U", "program": "dft", "energy_above_hull_meV_per_atom": 0, "magnetic_order": "antiferromagnetic"}, "notes_on_the_results": {"notes": ["The lines' areas aren't calculated. The DFT code gives a magnet's only in a GGA, and in PBEsol without a U this one has no gap, or almost none.", "A separate calculation of its harmonic spectrum, by frozen waves, found no imaginary mode at its own wavevectors."]}, "run_times": {"this_property": ["r²SCAN+U finite-difference Γ-point phonons with their ground state, 2 runs (22 atoms, spin-polarised): 18 min (5×5×5 k-mesh) and 47 min (7×7×7 k-mesh) on 16 vCPUs (Intel Xeon).", "PBEsol single point (22 atoms, 4×4×4 k-mesh, spin-polarised): 25 s on 4 vCPUs (Intel Xeon).", "Together these used 17 vCPU-hours."]}}